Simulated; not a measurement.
{"formula": "Na3BaSr2As2P", "space_group": "Amm2", "property": "orbital make-up of the electronic states", "method": {"name": "r²SCAN+rVV10, with Löwdin's projections of the states", "program": "our DFT code", "known_error": "In our tests on 61 crystals, our DFT code and VASP agreed within 0.05 eV on a centre and 1 point on a share nine times in ten, but another choice of orbitals often changes a share by 10 to 60% of itself, and typically moves a centre by 0.1 eV, or by 0.3 for an early metal's d and 0.7 for a metal's p."}, "notes": ["Our DFT code projects the states on free atoms' orbitals, made orthogonal by Löwdin's method, and our own script averages over energy, so counts and shares are approximate.", "A shell's centre is the mean energy of the middle 80% of its filled states, over all its element's atoms, and its marks are the means around their 10% and 90% points. Its count includes its share of the bonds, so a formally empty shell has one too.", "Energies are from the valence-band top, and states are counted down to −17 eV. A shell may have gaps between its marks, so its centre is a mean and needn't be a level. Weight in a distant band can pull a mark far out, and the centre too.", "The shares of the highest filled and the lowest empty state are means over any states that are degenerate with them. Those within 0.3 eV can differ, since a flatter band nearby can outweigh that state.", "The rest of the states lies in shells that aren't named, such as most elements' outer s, or in no orbital, as between the atoms. Most metals' empty p shells aren't projected on, so their neighbours' counts and shares take in part of that weight.", "The empty d shells of Ba and Sr are projected on for the shares, and not for the counts.", "The d shells of Ba and Sr are wide enough to take in part of the neighbours' states, so their weight in the filled states can be too high.", "These states are calculated without spin–orbit coupling, which would split Ba 5p.", "The remaining notes are on the crystal's structure and ground state.", "The gap in r²SCAN+rVV10 is typically 20 to 30% too narrow, by our tests."], "values": {"filled_shells": {"Ba 5p": {"electrons_per_atom": 6.0, "centre_eV": -13.16, "lower_mark_eV": -13.2, "upper_mark_eV": -12.7}, "As 4s": {"electrons_per_atom": 1.8, "centre_eV": -9.06, "lower_mark_eV": -9.3, "upper_mark_eV": -8.8}, "As 4p": {"electrons_per_atom": 4.9, "centre_eV": -1.01, "lower_mark_eV": -2.0, "upper_mark_eV": -0.4}, "P 3p": {"electrons_per_atom": 4.8, "centre_eV": -1.2, "lower_mark_eV": -2.1, "upper_mark_eV": -0.6}}, "shares_within_0.3_eV_of_the_valence_band_top_percent": {"As 4p": 77, "Sr 4d": 10, "P 3p": 5, "Ba 5d": 4, "the rest": 4}, "shares_within_0.3_eV_of_the_conduction_band_bottom_percent": {"Ba 5d": 42, "Sr 4d": 40, "As 4p": 3, "As 4s": 1, "P 3p": 1, "the rest": 14}, "shares_of_the_highest_filled_state_percent": {"As 4p": 89, "Sr 4d": 5, "Ba 5d": 2, "P 3p": 1, "the rest": 4}, "shares_of_the_lowest_empty_state_percent": {"Sr 4d": 48, "Ba 5d": 40, "As 4p": 1, "the rest": 12}}, "structure": {"cell": {"a": 4.604, "b": 13.689, "c": 7.775}, "sites": [["Na", "2a", 0, 0, 0], ["Na", "4d", 0, 0.1199, 0.3557], ["Ba", "2b", 0.5, 0, 0.6521], ["Sr", "4e", 0.5, 0.2046, 0.0351], ["As", "4d", 0, 0.1716, 0.7412], ["P", "2b", 0.5, 0, 0.2296]], "relaxed_in": "r²SCAN+rVV10", "starting_structure": "a calculated one from the Open Quantum Materials Database"}, "ground_state": {"method": "r²SCAN+rVV10", "program": "our DFT code", "energy_above_hull_meV_per_atom": 7, "magnetic_order": "none"}, "notes_on_the_results": {"notes": ["The highest energy at which Ba 5p holds most of the states is −12.94 eV, and the next band begins 3.40 eV above that."]}, "run_times": {"this_property": ["Our DFT code, r²SCAN+rVV10 single point with density of states, 2 runs (9 atoms, 96 k-points, 768-point k-mesh for the density of states): 23 to 28 s each on 16 vCPUs (AMD EPYC).", "Of these, the runs added for the analysis of the shells (methods run: r²SCAN+rVV10) used 7.5 vCPU-minutes.", "Of these, the runs added for the analysis of the band edges (methods run: r²SCAN+rVV10) used 6.1 vCPU-minutes.", "A calculation may also rest on runs that weren't added for it."]}}